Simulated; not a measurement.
{"formula": "Bi2SeS2", "space_group": "Immm", "property": "dielectric response", "method": {"name": "r²SCAN perturbation theory for the field, and r²SCAN+rVV10 finite displacements for the vibrations, at 0 K", "program": "dft", "known_error": "In our tests of r²SCAN on salts of Pb or Bi, without spin–orbit coupling, the electronic permittivity was typically 26% too low where it was over 10 (6 crystals)."}, "notes": ["The indices and the reflectance, at normal incidence, hold well below the gap and above the vibrations, and the polarisability is by Clausius and Mossotti's relation. A single permittivity is a mean over directions, and the single index and the reflectance follow from the mean electronic permittivity. The principal indices are listed lowest first, and the birefringence is their spread.", "Tensors have x along a and y in the plane of a and b, and a Born tensor is that of the atom at its site's listed position, with a row for each direction of the field.", "The listed frequencies are harmonic, at Γ and transverse, with each degenerate set given once, and a negative one is imaginary. Stability away from Γ wasn't calculated.", "The remaining notes are on the crystal's structure and ground state.", "The ground state's two gaps alone don't show whether spin–orbit coupling has inverted the bands.", "Without spin–orbit coupling, the gap in r²SCAN+rVV10 of a compound of Pb, Bi or Po can be far wider than the real one, as it is in PbTe and Bi₂Te₃.", "With spin–orbit coupling a gap in r²SCAN+rVV10 is usually too narrow, unless the bands are inverted, so it needn't be nearer the real one than the gap without."], "caution": "Some of these results are doubtful; see the notes after them.", "values": {"static_permittivity": null, "electronic_permittivity": 14.7, "ionic_permittivity": null, "refractive_index": 3.83, "principal_refractive_indices": [3.483, 3.976, 4.021], "birefringence": 0.538, "reflectance_below_the_gap": 0.344, "electronic_polarisability_Å3_per_formula_unit": 28.8, "static_permittivity_tensor": null, "electronic_permittivity_tensor": [[16.2, 0, 0], [0, 15.8, 0], [0, 0, 12.1]], "born_charges_e": [{"site": "Bi", "mean": 6.42, "tensor": [[7.5, 0, 0], [0, 6.63, 0], [0, 0, 5.14]]}, {"site": "Se", "mean": -3.91, "tensor": [[-6.34, 0, 0], [0, -0.24, 0], [0, 0, -5.16]]}, {"site": "S", "mean": -4.47, "tensor": [[-4.33, 0, 0], [0, -6.51, 0], [0, 0, -2.56]]}], "infrared_active_frequencies_cm-1": [-6, 25, 68, 125, 172, 215], "permittivity_that_each_adds": null, "other_optical_frequencies_cm-1": [49, 54, 102, 177, 201, 214], "highest_polar_longitudinal_frequency_cm-1": 263}, "structure": {"cell": {"a": 4.084, "b": 5.56, "c": 12.974}, "sites": [["Bi", "4i", 0, 0, 0.1607], ["Se", "2b", 0, 0.5, 0.5], ["S", "4j", 0.5, 0, 0.3082]], "relaxed_in": "r²SCAN+rVV10", "starting_structure": "a calculated one from the Open Quantum Materials Database"}, "ground_state": {"method": "r²SCAN+rVV10", "program": "dft", "energy_above_hull_meV_per_atom": 81, "magnetic_order": "none"}, "notes_on_the_results": {"notes": ["The least direct gap is only 1.06 eV in r²SCAN+rVV10, whose gaps are usually too narrow, and spin–orbit coupling is left out, so the electronic permittivity and the figures that follow from it may be far off.", "The static permittivity is too unsure to count as a result. A polar vibration, at 6i cm⁻¹, is too near zero to tell whether the crystal would distort, since for such a vibration a real frequency under 20 cm⁻¹ can't be told from an imaginary one. From the electrons and the real vibrations alone, the static permittivity would be 1144 along a, 232 along b and 31.5 along c, with a mean of 469. That leaves out a polar vibration that came out imaginary or at zero, so a real crystal's value may be far higher for a field along that vibration's dipole.", "The lowest optical vibration's kinetic energy is 83% Se, and the highest one's 77% S and 21% Se.", "Spin–orbit coupling more than halves the gap in r²SCAN+rVV10, so these values, which leave it out, may be far off.", "The structure's symmetry forbids piezoelectricity.", "The remaining notes are on the crystal's structure and ground state.", "The crystal's relaxation began in space group Pnnm with 10 atoms in the primitive cell, and ended within 0.03 Å of the higher symmetry of space group Immm.", "Another structure of this formula, one built by analogy with a form of Bi₂Te₂Se, in space group R-3m, lies 39 meV per atom below the crystal."]}, "run_times": {"this_property": ["r²SCAN+rVV10 finite-difference Γ-point phonons with their ground state, 2 runs (5 atoms): 42 s (576 k-points) and 62 s (160 k-points) on 16 vCPUs.", "r²SCAN DFPT permittivity and Born charges with their ground state (5 atoms, 160 k-points, 1,960-point k-mesh for the density and further k-points of its own for the field's response): 60 s on 16 vCPUs (AMD EPYC).", "Together these used 44 vCPU-minutes."]}}